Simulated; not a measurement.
{"formula": "MgSeO4", "space_group": "Pnma", "property": "point defect", "of": {"defect": "Dy on Mg's site"}, "method": {"name": "r²SCAN supercell at one k-point, searched from several starting structures in PBEsol, corrected for its size, and set against HSE06's band edges, with the 4f electrons of Dy held in the core, as many as Dy³⁺ has", "program": "VASP 6.6.1, with our DFT code for the band edges and the permittivity, and pydefect 0.10.1 for the correction", "known_error": "This sort of defect wasn't checked systematically, but donors' levels deeper than 0.1 eV were 0.4 eV from measured ones on average, and anion vacancies' 0.6 eV; any level at which the 4f shell of Dy gains or loses an electron is missing, and so is any charge that needs one; formation energies were 0.5 eV off for Schottky and Frenkel pairs, nearly all in halides, and a like calculation of neutral oxygen vacancies was 0.8 eV off."}, "notes": ["Charges from +1 to −1 were calculated, in a supercell of 96 atoms whose images lie 11.3 Å apart. There, at one mean-value k-point, away from Γ, VASP relaxed eleven defect structures with PBEsol, and then, with r²SCAN, the best at each charge that the defect held. A relaxation stops, often at its first step in the second functional, once it is predicted to gain under 4 meV more in the first or 8 meV in the second, and that gain is counted. One that runs out of steps may have up to 50 meV left. The size correction (after Kumagai and Oba) uses a static permittivity of 7.2 to 8.5 by axis.", "The 4f electrons of Dy are held in the core, so any band edge, level or trapping that they would bring is left out.", "The remaining notes are on the crystal's structure and ground state.", "The gap in r²SCAN is typically 20 to 30% too narrow, by our tests."], "caution": "Some of these results are doubtful; see the notes after them.", "structure": {"cell": {"a": 9.035, "b": 6.712, "c": 4.918}, "sites": [["Mg", "4a", 0, 0, 0], ["Se", "4c", 0.1808, 0.25, 0.4756], ["O", "4c", 0.1219, 0.25, 0.7941], ["O", "4c", 0.3644, 0.25, 0.4444], ["O", "8d", 0.1247, 0.0467, 0.3281]], "relaxed_in": "r²SCAN", "starting_structure": "a calculated one from the Materials Project"}, "values": {"host_band_gap_eV": 5.63, "stable_charges": null, "transition_levels": [{"charges": "+1/0", "above_valence_band_eV": null, "below_conduction_band_eV": null}, {"charges": "0/-1", "above_valence_band_eV": null, "below_conduction_band_eV": null}], "formation_energy_with_fermi_level_at_valence_band_top_eV": {"+1": -1.77, "0": null, "-1": 6.83}, "formation_energy_with_fermi_level_in_mid_gap_eV": null, "growth_for_these_energies": {"chemical_potentials_from_elements_at_0_K_eV": {"Dy": -9.26, "Mg": -5.54}, "in_equilibrium_with": ["solid MgSeO₃ (structure by analogy)", "solid Dy₂O₂(SeO₄) (structure by analogy)", "solid Dy₂(SeO₃)₃ (structure by analogy)"]}, "unpaired_electrons_outside_4f_shells": {"+1": 0, "0": 1, "-1": 0}}, "ground_state": {"method": "r²SCAN", "program": "our DFT code", "energy_above_hull_meV_per_atom": 0, "magnetic_order": "none"}, "notes_on_the_results": {"notes": ["Aligned by the mean electrostatic potential, HSE06's valence-band top lies 0.87 eV below r²SCAN's, and its conduction-band bottom 0.48 eV above r²SCAN's, whose gap is 4.27 eV with the supercell's settings. Unless it is said below, a deep level stays put while those edges move, so its depth changes by that edge's shift.", "The charges' crossing (+1/−1) lies 4.30 eV above the valence-band top.", "At a charge of +1, it has 6 O at 2.19 to 2.33 Å, where Mg had 6 O at 1.99 to 2.25 Å. At a charge of −1, it has 5 O at 2.01 to 2.33 Å, where Mg had 6 O at 1.99 to 2.25 Å (of which 1 O is now 2.77 Å away), and lies 0.5 Å off the site, and 3 O atoms have moved 0.6 to 0.7 Å off their sites. At a charge of 0 the defect has the localised electron. 26% of its orbital is on one O, with 26% on one Se and 38% in all on three more O nearby. The first O's bond to Se, of 1.66 Å, lengthens by 0.14 Å, and its 2 bonds to Mg, of 2.08 Å, shorten by 0.06 Å. The O moves 0.39 Å relative to those neighbours. Another bond of 1.67 Å, between one O and one Se, lengthens by 0.20 Å.", "By these energies the crystal can't form from O₂ at 1000 K and 1 bar (−1.10 eV for O), so the growth that needs the least of that gas is taken, whether or not it is the best.", "The following capture's numbers are only for information, and aren't settled, since the energy of one of its two charges isn't. At a charge of 0 the defect can capture a hole from the valence-band top, which frees 3.64 eV. The atoms then move, by 4.6 amu^½ Å in mass-weighted distance, and give 2.07 eV to phonons, so the emission peaks at 1.58 eV. Of that relaxation, 0.35 eV is the correction for the cell's size, mostly for the ions' polarisation beyond it. The motion and its forces are only those within the cell. By the forces that set off that motion, the phonons' mean energy is 58 meV, and so the Huang–Rhys factor is 36. That makes the band 0.81 eV wide at half its height in the cold, and 0.91 eV at 300 K. The two states' parabolas cross 0.30 eV up, which is the classical barrier to capture without light. Any error in HSE06's gap passes into these energies.", "At a charge of 0 the electron is loosely trapped. In our tests such ones came out up to 1.1 eV deeper than in HSE06, so that charge's energy and levels aren't settled. That charge may be the lowest in mid-gap, so the energy there isn't settled.", "These numbers aren't settled, and are only for information. The charges that came out stable are +1, 0 and −1. With the Fermi level at the valence-band top, the formation energy came out at 1.88 eV at a charge of 0. A localised carrier's energy is from an orbital of the distorted cell without it, and moves with its band edge from r²SCAN to HSE06. Counted from the valence-band top, the runs put the level (+1/0) at 3.64 eV and the level (0/−1) at 4.96 eV. In mid-gap the formation energy came out at 1.05 eV.", "With the Fermi level less than 1.77 eV above the valence-band top its energy is below zero, so it would form until it had pushed the Fermi level back.", "Only the nearest neighbours are listed, so longer bonds may be left out. HSE06 often makes so wide a gap too narrow, by a few tenths of an eV or, in the widest, by over 2 eV, so levels may lie further from one edge or both than is given, and one just inside the true gap may be missed. The edges' error also passes into the formation energies of charged states, and of those with a shallow or localised carrier.", "Another form of this crystal is 2 meV per atom lower, so this one may be unstable to a distortion that this supercell can't hold."]}, "run_times": {"this_property": ["Our DFT code, r²SCAN single point (24 atoms, 36 k-points): 13 s on 4 vCPUs (AMD EPYC).", "Our DFT code, HSE06 single point with band energies (24 atoms, 16 k-points, bands at 2 k-points): 80 s on 16 vCPUs (AMD EPYC).", "Our DFT code, r²SCAN single point with band energies (24 atoms, 90 k-points, bands at 4 k-points): 21 s on 4 vCPUs (AMD EPYC).", "Our DFT code, r²SCAN DFPT Γ-point phonons, permittivity and Born charges with their ground state (24 atoms, 36 k-points, further k-points of its own for the field's response): 57 s on 16 vCPUs (AMD EPYC).", "pydefect, finite-size charge corrections, 14 runs: 2 to 5 s each on 4 vCPUs (AMD EPYC), summing to 47 s.", "Its runs, timed or not, include those on the perfect crystal, and any on an element, but not those behind its hull of competing phases."]}}